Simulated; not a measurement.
{"formula": "Fe3Pt5", "space_group": "Ibam", "property": "electric field gradients and quadrupole couplings", "method": {"name": "r²SCAN", "program": "dft", "known_error": "These runs use the DFT code's usual PAW data, as the ground state did."}, "notes": ["The gradients are for atoms at rest. Vzz is the tensor's principal value of largest size. A site's number counts its element's sites in the structure's order.", "Spin–orbit coupling is left out, which can move the gradients at and beside Pt. In our tests it moved some heavy elements' by next to nothing, and Bi's in Bi₂Se₃ by over half.", "The gradients are those of the magnetic state, whose order, uneven filling of the orbitals or slight distortion can give a site a gradient or an asymmetry that the structure's symmetry forbids. Where it makes a site's atoms differ, the largest is given.", "The remaining notes are on the crystal's structure and ground state.", "r²SCAN puts the magnetic metals Cr, Fe and Co too low in energy beside many of their compounds, so one that has been made can seem unstable, most of all where that element is among its competing phases.", "r²SCAN can give a metal moments that are too large, or that the real one lacks, and can choose the wrong order."], "caution": "Some of these results are doubtful; see the notes after them.", "structure": {"cell": {"a": 5.435, "b": 10.846, "c": 7.816}, "sites": [["Fe", "4a", 0, 0, 0.25], ["Fe", "8j", 0.2296, 0.3645, 0], ["Pt", "4b", 0.5, 0, 0.25], ["Pt", "8g", 0, 0.2449, 0.25], ["Pt", "8j", 0.2263, 0.1112, 0]], "relaxed_in": "r²SCAN", "starting_structure": "a calculated one, made by putting other elements into a structure from the Materials Project or the Crystallography Open Database and relaxing it with the learned potential PET-OMat"}, "values": {"sites": {"Fe1": {"Vzz_1e21_V_per_m2": 2.27, "asymmetry": 0.5}, "Fe2": {"Vzz_1e21_V_per_m2": -1.4, "asymmetry": 0.85}, "Pt1": {"Vzz_1e21_V_per_m2": 1.91, "asymmetry": 0.51, "Vzz_axis": "along a (towards a neighbouring Fe)"}, "Pt2": {"Vzz_1e21_V_per_m2": -4.25, "asymmetry": 0.98}, "Pt3": {"Vzz_1e21_V_per_m2": 8.24, "asymmetry": 0.56, "Vzz_axis": "at 49° to its shortest bond (to Fe)"}}}, "ground_state": {"method": "r²SCAN", "program": "dft", "energy_above_hull_meV_per_atom": 14, "magnetic_order": "ferromagnetic"}, "notes_on_the_results": {"notes": ["At Pt1, a coarser mesh of k-points changes the gradient by 15%.", "By Löwdin's projections in the DFT code, Pt1's d orbitals hold 9.06 electrons, and dxy + dx²−y² − (dxz + dyz)/2 − dz² is −0.02, with z along the axis of Vzz; Pt2's d orbitals hold 9.04 electrons, and dxy + dx²−y² − (dxz + dyz)/2 − dz² is +0.05, with z along the axis of Vzz; Pt3's d orbitals hold 9.07 electrons, and dxy + dx²−y² − (dxz + dyz)/2 − dz² is −0.05, with z along the axis of Vzz. These counts move charge from anions to cations, so they compare only between sites with like neighbours, and to about 0.03 electron. A positive imbalance makes Vzz more positive, but uneven p orbitals, which aren't counted, often outweigh it.", "The gradient at Pt1, Pt2 and Pt3 is what is left of large parts that cancel.", "At Fe1 and Fe2, a coarser mesh of k-points may change the gradient by up to a quarter, or by 0.04 × 10²¹ V/m² where it is small.", "We haven't compared a gradient at Pt1, Pt2 and Pt3 with measurement, so the known error doesn't cover it.", "Where the asymmetry is near 1, Vzz's sign and axis say little.", "The remaining notes are on the crystal's structure and ground state.", "Another structure of this formula, one from Alexandria in space group Cmmm, lies 13 meV per atom below the crystal."]}, "run_times": {"this_property": ["r²SCAN single point with electric field gradients (16 atoms, 768 k-points, spin-polarised): 1.9 min on 16 vCPUs (Intel Xeon).", "r²SCAN single point with electric field gradients on a coarser k-mesh as a check (16 atoms, 540 k-points, spin-polarised): 88 s on 16 vCPUs (Intel Xeon).", "r²SCAN single point (16 atoms, 540 k-points, spin-polarised): 1.7 min on 16 vCPUs (AMD EPYC).", "Together these used 81 vCPU-minutes."]}}